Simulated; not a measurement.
{"formula": "Rb2Mn2(SO4)3", "space_group": "P2_13", "property": "Bader charges", "method": {"name": "r²SCAN+U (U = 1.7 eV on Mn), with Bader's analysis of the density", "program": "our DFT code", "known_error": "In our tests on over 100 crystals, our DFT code's and VASP's mean charges of an element differed by 0.01 e in the median, and by about 0.3 e at most, in perchlorates, where our DFT code's match a calculation with all the electrons."}, "notes": ["A Bader charge is not an oxidation state: in a salt it's usually smaller, and in an alloy it also counts how the atoms share the space.", "Our own script averages the atoms' charges, and gives any maximum of the density on a bond between two like atoms of a non-metal or metalloid to those atoms.", "The remaining notes are on the crystal's structure and ground state.", "In our tests on oxides of divalent Mn or Ni, the gap in r²SCAN with a U was mostly too narrow, by up to 1.8 eV.", "r²SCAN+U can choose the wrong magnetic order, or give one to a crystal that really has none."], "caution": "The crystal's structure or ground state is in some doubt; see the notes after the results.", "values": {"mean_charges_e": {"Rb": 0.91, "Mn": 1.66, "S": 4.09, "O": -1.45}, "mean_basin_volumes_Å3": {"Rb": 25.2, "Mn": 10.0, "S": 3.4, "O": 15.6}}, "structure": {"cell": {"a": 10.23}, "sites": [["Rb", "4a", 0.0497, 0.0497, 0.0497], ["Rb", "4a", 0.816, 0.816, 0.816], ["Mn", "4a", 0.3346, 0.3346, 0.3346], ["Mn", "4a", 0.5945, 0.5945, 0.5945], ["S", "12b", 0.0173, 0.2184, 0.3764], ["O", "12b", 0.0014, 0.0572, 0.7425], ["O", "12b", 0.0003, 0.081, 0.3335], ["O", "12b", 0.0364, 0.8055, 0.2255], ["O", "12b", 0.0988, 0.8439, 0.7467]], "relaxed_in": "r²SCAN+U (U = 1.7 eV on Mn)", "starting_structure": "a measured one from the Crystallography Open Database"}, "ground_state": {"method": "r²SCAN+U", "program": "our DFT code", "energy_above_hull_meV_per_atom": 0, "magnetic_order": "antiferromagnetic", "kind_of_order_is_decided_in_this_method": false}, "notes_on_the_results": {"notes": ["The remaining notes are on the crystal's structure and ground state.", "The magnetic order is undecided, since the lowest states are too close to rank with confidence."]}, "run_times": {"this_property": ["Our DFT code, r²SCAN+U single point with Bader charges (76 atoms, 54 k-points, spin-polarised): 7.5 min on 16 vCPUs (AMD EPYC)."]}}